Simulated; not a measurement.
{"material": "amorphous Hf₆₇Ti₂₇Zn₆ oxide", "nominal_atomic_percent": {"Hf": 22.79, "O": 65.99, "Ti": 9.18, "Zn": 2.04}, "how_its_cells_were_made": "The learned potential PET-MAD-S 1.6 cooled 6 melts of about 98 atoms (starting temperature 4200 to 4500 K) at 92 to 99 K/ps, with its pressure corrected to DFT's, to 45% of their starting temperature, and then to 300 K in a few ps. VASP, in r²SCAN+rVV10 without spin, then relaxed each glass's atoms and volume at 0 K. Springs kept the hot anions from pairing. So fast a quench leaves more disorder than a real glass has, and the composition may really crystallise or unmix.", "cell": "Number 4 of 6. One cell's values scatter about the glass's.", "atoms_in_the_cell": {"Hf": 22, "O": 64, "Ti": 9, "Zn": 2}, "structure": {"method": "A learned potential's quench, last relaxed in r²SCAN+rVV10 by our DFT code.", "cubic_cell_side_angstrom": 10.45, "positions_angstrom": {"Hf": [[3.64, 3.32, 5.17], [4.39, 0.88, 1.61], [9.27, 7.54, 8.9], [0.53, 2.61, 6.17], [6.13, 0.61, 4.73], [1.77, 7.67, 4.37], [7.4, 8.14, 5.78], [1.85, 5.58, 7.58], [6.91, 8.71, 2.25], [4.32, 8.24, 6.65], [4.92, 1.57, 7.66], [8.48, 0.56, 7.44], [1.77, 4.96, 2.52], [0.95, 7.8, 1.19], [7.04, 5.94, 0.48], [7.61, 3.58, 5.75], [9.19, 2.68, 2.9], [1.69, 1.71, 9.67], [9.82, 9.82, 4.31], [5.29, 5.38, 7.7], [6.14, 9.22, 9.32], [9.26, 4.13, 8.71]], "O": [[4.39, 10.0, 0.09], [1.12, 6.8, 6.09], [5.64, 4.93, 9.69], [8.75, 5.68, 9.84], [4.29, 1.23, 5.65], [2.48, 6.97, 2.56], [8.49, 1.61, 1.37], [6.44, 1.01, 8.86], [2.42, 8.6, 7.55], [7.25, 4.62, 7.37], [1.93, 2.08, 4.63], [9.37, 7.88, 4.82], [7.27, 2.32, 3.72], [0.5, 3.27, 9.35], [3.2, 4.88, 1.06], [7.19, 10.0, 0.47], [8.72, 6.94, 7.04], [7.81, 3.29, 9.82], [3.29, 4.91, 8.91], [5.7, 7.53, 1.07], [10.29, 4.69, 6.91], [5.99, 6.97, 6.63], [4.49, 2.39, 3.28], [5.69, 10.33, 2.86], [9.91, 8.68, 0.13], [7.99, 10.18, 5.17], [1.54, 1.36, 7.56], [2.82, 0.24, 2.78], [3.0, 4.75, 4.01], [2.76, 2.13, 1.02], [8.37, 5.42, 4.72], [2.63, 7.79, 0.12], [8.72, 9.66, 2.47], [0.36, 5.81, 3.96], [7.37, 9.3, 7.69], [9.97, 9.28, 7.84], [3.71, 2.29, 9.18], [6.77, 1.71, 6.41], [4.68, 7.78, 8.8], [0.2, 6.03, 1.53], [2.14, 3.82, 6.52], [9.47, 3.1, 4.85], [10.1, 0.64, 6.12], [8.18, 7.04, 1.86], [3.61, 6.23, 6.76], [5.85, 4.92, 1.88], [4.74, 3.54, 6.99], [8.96, 0.7, 9.45], [3.47, 8.49, 4.83], [1.73, 10.15, 9.31], [5.78, 4.11, 4.74], [1.24, 9.51, 5.33], [0.68, 3.27, 2.36], [8.48, 4.44, 2.18], [9.01, 2.58, 7.32], [0.58, 0.81, 0.87], [0.67, 8.7, 2.95], [6.74, 7.86, 3.96], [0.54, 6.49, 8.84], [5.7, 9.44, 5.73], [4.45, 10.05, 7.94], [7.31, 7.56, 9.6], [5.69, 2.32, 0.92], [10.37, 1.04, 3.32]], "Ti": [[4.08, 3.97, 10.2], [9.27, 10.4, 0.71], [7.24, 1.76, 10.42], [5.91, 3.53, 3.0], [9.13, 5.93, 2.94], [9.81, 6.16, 5.76], [3.19, 9.0, 9.32], [1.5, 1.5, 2.43], [1.08, 9.95, 7.3]], "Zn": [[4.0, 6.78, 1.32], [2.86, 0.13, 4.76]]}}, "density": {"method": "The volume that VASP's r²SCAN+rVV10 gave after the learned potential's quench.", "known_error": "It was 4% from the measured density (root mean square) in 45 oxide glasses and dense films.", "g_per_cm3": 8.02}, "thermal_conductivity": {"method": "Calculated by the harmonic theory of Allen and Feldman, in r²SCAN+rVV10 without spin, by our plane-wave PAW DFT code. That relaxed the cell's atoms again at its volume, to 0.003 eV/Å, and found its force constants by perturbation theory, at 500 eV and Γ. They were interpolated to 4×4×4 wavevectors, with the long-ranged forces of the Born charges. A mode's diffusivity sums its couplings to the others by the heat flux, and we gave that sum's delta function a Gaussian's standard deviation of 1.2 meV, which is four spacings of the lower half of the modes. The modes have Bose–Einstein statistics, and the structure is frozen at every temperature. Anharmonicity, the long free paths of sound waves, any electrons' heat and a film's interfaces are left out.", "known_error": "It usually reads low, and it failed its check on films. For about 55 bulk oxide glasses at room temperature, it gave a median 0.8 of the measured value, and 0.65 to 1.1 for eight in ten. About a quarter of those were measured as diffusivities, which we multiplied by our own heat capacities. For 19 oxide and nitride films the median was 0.8 too, but that range was 0.5 to 1.6, and it predicted the changes between one laboratory's films no better than assuming none. In–Zn and In–Ga–Zn oxides read 0.45 to 0.75, and no oxide of Hf or Zr could be checked. Other temperatures are nearly unchecked, and the cold values can be much lower still, as Si₃N₄'s was at 100 K.", "cautions": ["Some of these results are doubtful; see the notes after them."], "at_300_k_w_per_m_k": 0.898, "along_x_y_and_z_at_300_k_w_per_m_k": [0.949, 0.815, 0.93], "by_temperature_w_per_m_k": {"100 K": 0.427, "150 K": 0.6, "200 K": 0.731, "250 K": 0.828, "300 K": 0.898, "400 K": 0.986, "500 K": 1.04, "600 K": 1.07}, "notes_on_the_results": {"cautions": ["In this cell, some interpolated modes away from Γ are imaginary, and are left out."]}}, "dielectric_response": {"method": "Perturbation theory in r²SCAN+rVV10 by our DFT code, on a shifted 2×2×2 mesh, with the ions' part from the harmonic modes at Γ. One soft mode can dominate that part in a cell.", "known_error": "These weren't themselves checked against measurements. In 356 oxide cells both constants were a median 2% above those of a method in VASP, whose static constant erred by about 25% against measured oxides. That one was 1.6 to 1.8 times too high for five of nine films with much La or Zr, and only 0.4 to 0.6 of the four highest measured constants, those of Nb₂O₅, SrTa₂O₆, LaLuO₃ and a bismuth borate.", "electronic_dielectric_constant": 4.76, "static_dielectric_constant": 31.2, "mean_born_charges_e": {"Hf": 5.25, "O": -2.56, "Ti": 4.86, "Zn": 2.36}}, "run_times": ["r²SCAN+rVV10 relaxation, perturbation theory with a field and Allen–Feldman sums in our DFT code (97 atoms): 624 s on 16 vCPUs (AMD EPYC)."]}